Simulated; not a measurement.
{"formula": "C4H6CuN8", "space_group": "P2_1/c", "property": "electric field gradients and quadrupole couplings", "method": {"name": "r²SCAN+rVV10", "program": "dft", "known_error": "In our tests on 74 crystals, none a known magnet or with a U, 83 quadrupole couplings lay typically 10% from the measured ones, but small ones can be far off, and in four salts with nearly degenerate d orbitals Fe's Mössbauer splittings were mostly 1.6 to 3 times too large."}, "notes": ["The gradients are for atoms at rest. Vzz is the tensor's principal value of largest size. A coupling is the size of eQVzz/h, for the isotope's tabulated quadrupole moment Q (Stone, IAEA, INDC(NDS)-0833, 2021). A site's number counts its element's sites in the structure's order.", "The gradients are those of the magnetic state, whose order, uneven filling of the orbitals or slight distortion can give a site a gradient or an asymmetry that the structure's symmetry forbids. Where it makes a site's atoms differ, the largest is given. An NQR line leaves out the hyperfine field of that order, which would split it.", "Our tests had no ²H, and no ¹⁴N in a molecule. Where water or a CH₃, NH₃ or NH₄ group turns, a measured coupling is an average, and can be far smaller.", "The remaining notes are on the crystal's structure and ground state.", "Without a U, the gap in r²SCAN+rVV10 of a compound with moments on an open d shell can be several times too narrow.", "r²SCAN+rVV10 can choose the wrong magnetic order, or give one to a crystal that really has none."], "caution": "Some of these results are doubtful; see the notes after them.", "structure": {"cell": {"a": 6.709, "b": 9.668, "c": 6.736, "beta": 110.38}, "sites": [["Cu", "2a", 0, 0, 0], ["C", "4e", 0.1375, 0.2133, 0.4071], ["C", "4e", 0.2612, 0.505, 0.0179], ["N", "4e", 0.1141, 0.1667, 0.9052], ["N", "4e", 0.1482, 0.0826, 0.3792], ["N", "4e", 0.2788, 0.5922, 0.5501], ["N", "4e", 0.3565, 0.5941, 0.1282], ["H", "4e", 0.2956, 0.6905, 0.6088], ["H", "4e", 0.3075, 0.5959, 0.4107], ["H", "4e", 0.3938, 0.5317, 0.6522]], "relaxed_in": "r²SCAN+rVV10", "starting_structure": "a measured one from the Crystallography Open Database"}, "values": {"sites": {"Cu": {"Vzz_1e21_V_per_m2": -9.39, "asymmetry": 0.16, "Vzz_axis": "at 90° to its shortest bond (to N)", "isotope": "63Cu", "quadrupole_coupling_size_MHz": 49.9, "highest_NQR_line_MHz": 25.1}, "C1": {"Vzz_1e21_V_per_m2": -2.77, "asymmetry": 0.13}, "C2": {"Vzz_1e21_V_per_m2": -2.71, "asymmetry": 0.19}, "N1": {"Vzz_1e21_V_per_m2": 2.29, "asymmetry": 0.91, "isotope": "14N", "quadrupole_coupling_size_MHz": 1.13, "highest_NQR_line_MHz": 1.11}, "N2": {"Vzz_1e21_V_per_m2": 7.88, "asymmetry": 0.49, "isotope": "14N", "quadrupole_coupling_size_MHz": 3.9, "highest_NQR_line_MHz": 3.4}, "N3": {"Vzz_1e21_V_per_m2": -4.15, "asymmetry": 0.09, "isotope": "14N", "quadrupole_coupling_size_MHz": 2.05, "highest_NQR_line_MHz": 1.59}, "N4": {"Vzz_1e21_V_per_m2": -4.03, "asymmetry": 0.68, "isotope": "14N", "quadrupole_coupling_size_MHz": 1.99, "highest_NQR_line_MHz": 1.83}, "H1": {"Vzz_1e21_V_per_m2": 3.3, "asymmetry": 0.07, "isotope": "2H", "quadrupole_coupling_size_MHz": 0.228, "highest_NQR_line_MHz": 0.175}, "H2": {"Vzz_1e21_V_per_m2": 3.19, "asymmetry": 0.08, "isotope": "2H", "quadrupole_coupling_size_MHz": 0.221, "highest_NQR_line_MHz": 0.17}, "H3": {"Vzz_1e21_V_per_m2": 3.34, "asymmetry": 0.07, "isotope": "2H", "quadrupole_coupling_size_MHz": 0.231, "highest_NQR_line_MHz": 0.177}}}, "ground_state": {"method": "r²SCAN+rVV10", "program": "dft", "energy_above_hull_meV_per_atom": 222, "magnetic_order": "ferromagnetic", "kind_of_order_is_decided_in_this_method": false}, "notes_on_the_results": {"notes": ["By Löwdin's projections, Cu's d orbitals hold 9.30 electrons, and dxy + dx²−y² − (dxz + dyz)/2 − dz² is −0.58, with z along the axis of Vzz. These counts move charge from anions to cations, so they compare only between sites with like neighbours, and to about 0.03 electron. A positive imbalance makes Vzz more positive, but uneven p orbitals, which aren't counted, often outweigh it.", "Where the asymmetry is near 1, Vzz's sign and axis say little.", "The remaining notes are on the crystal's structure and ground state.", "Its volume ends 10% smaller and its cell's c ends 7% shorter than in the measured structure from which it began. The calculation leaves out thermal and zero-point expansion.", "The magnetic order is undecided, since the lowest states are too close to rank with confidence.", "The gap depends on the order: in r²SCAN+rVV10 and on the same k-points, another state, with opposed spins and no net moment, has a gap that is 0.08 eV wider."]}, "run_times": {"this_property": ["r²SCAN+rVV10 single point with electric field gradients (38 atoms, 96 k-points, spin-polarised): 39 s on 16 vCPUs (AMD EPYC).", "r²SCAN+rVV10 single point (38 atoms, 96 k-points, spin-polarised): 59 s on 16 vCPUs (AMD EPYC).", "Together these used 26 vCPU-minutes."]}}